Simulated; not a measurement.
{"formula": "La4RhAu3", "space_group": "Pmm2", "property": "orbital make-up of the electronic states", "method": {"name": "r²SCAN, with Löwdin's projections of the states", "program": "our DFT code", "known_error": "In our tests on 61 crystals, our DFT code and VASP agreed within 0.05 eV on a centre and 1 point on a share nine times in ten, but another choice of orbitals often changes a share by 10 to 60% of itself, and typically moves a centre by 0.1 eV, or by 0.3 for an early metal's d and 0.7 for a metal's p."}, "notes": ["Our DFT code projects the states on free atoms' orbitals, made orthogonal by Löwdin's method, and our own script averages over energy, so counts and shares are approximate.", "A shell's centre is the mean energy of the middle 80% of its filled states, over all its element's atoms, and its marks are the means around their 10% and 90% points. Its count includes its share of the bonds, so a formally empty shell has one too.", "Energies are from the Fermi level, and states are counted down to −12 eV, or −17 for La 5d. A shell may have gaps between its marks, so its centre is a mean and needn't be a level. Weight in a distant band can pull a mark far out, and the centre too.", "Densities of states are of both spins, and are converged to about 5%, except beside narrow peaks and in dips. Those at the Fermi level are averaged over about 0.1 eV, so beside a steep edge they take in its tail.", "The rest of the states lies in shells that aren't named, such as most elements' outer s, or in no orbital, as between the atoms. Most metals' empty p shells aren't projected on, so their neighbours' counts and shares take in part of that weight.", "The d shell of La is wide enough to take in part of the neighbours' states, so its weight in the filled states and at the Fermi level can be too high.", "The f shell of La is empty in the free atom, so its count is mixed in from other states, and its weight in the filled states and at the Fermi level depends much on the projection.", "These states are calculated without spin–orbit coupling, which would split Au 5d."], "values": {"filled_shells": {"La 5d": {"electrons_per_atom": 2.2, "centre_eV": -2.23, "lower_mark_eV": -5.4, "upper_mark_eV": -0.2}, "La 4f": {"electrons_per_atom": 0.2, "centre_eV": -2.18, "lower_mark_eV": -5.2, "upper_mark_eV": -0.2}, "Rh 4d": {"electrons_per_atom": 8.4, "centre_eV": -2.37, "lower_mark_eV": -3.0, "upper_mark_eV": -1.7}, "Au 5d": {"electrons_per_atom": 9.5, "centre_eV": -5.06, "lower_mark_eV": -5.6, "upper_mark_eV": -4.3}}, "states_at_the_fermi_level_per_eV_per_atom": 0.7, "mean_states_per_eV_per_atom_in_ranges_from_the_fermi_level": {"−1.5 to 0 eV": 0.53, "−0.3 to 0 eV": 0.72, "0 to 0.3 eV": 0.73, "0 to 1.5 eV": 1.1}, "shares_at_the_fermi_level_percent": {"La 5d": 62, "La 4f": 7, "Rh 4d": 4, "Au 5d": 3, "the rest": 25}, "states_at_the_fermi_level_per_eV_per_atom_of_its_element": {"La 5d": 0.86, "La 4f": 0.096, "Rh 4d": 0.2, "Au 5d": 0.048}}, "structure": {"cell": {"a": 4.055, "b": 4.793, "c": 11.032}, "sites": [["La", "1a", 0, 0, 0], ["La", "1b", 0, 0.5, 0.2916], ["La", "1c", 0.5, 0, 0.5377], ["La", "1d", 0.5, 0.5, 0.7963], ["Rh", "1a", 0, 0, 0.761], ["Au", "1b", 0, 0.5, 0.578], ["Au", "1c", 0.5, 0, 0.2458], ["Au", "1d", 0.5, 0.5, 0.0734]], "relaxed_in": "r²SCAN", "starting_structure": "a calculated one from the Alexandria database"}, "ground_state": {"method": "r²SCAN", "program": "our DFT code", "energy_above_hull_meV_per_atom": 4, "magnetic_order": "none"}, "notes_on_the_results": {"notes": ["Within 1.5 eV of the Fermi level the density of states, per eV and atom and averaged over about 0.1 eV, is highest (1.72) at the upper end of that range. Within 1.5 eV of the Fermi level it is lowest (0.24) at −1.20 eV."]}, "run_times": {"this_property": ["Our DFT code, r²SCAN single point with density of states (8 atoms, 288 k-points, 1,344-point k-mesh for the density of states): 54 s on 16 vCPUs (AMD EPYC)."]}}